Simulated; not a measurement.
{"formula": "Be3Mn4Si3O12S", "space_group": "P-43n", "property": "electronic permittivity and Born charges", "method": {"name": "HSE06 perturbation theory, with the ions held, on the structure from r²SCAN+U (U = 1.7 eV on Mn), in its magnetic order and averaged over that order's domains", "program": "dft", "known_error": "In our tests of HSE06 on 15 magnetic insulators, beside four in which it gave no value or didn't finish, the electronic permittivity was typically 6% from the measured one, and no crystal's mean error was much over 10%, except in two compounds of Eu, whose values were 20 and 51% too high."}, "notes": ["The indices and the reflectance, at normal incidence, hold well below the gap and above the vibrations, and the polarisability is by Clausius and Mossotti's relation.", "Tensors have x along a and y in the plane of a and b, and a Born tensor is that of the atom at its site's listed position, with a row for each direction of the field.", "The structure's stability wasn't tested in HSE06.", "The remaining notes are on the crystal's structure and ground state.", "In our tests on oxides, the gap in r²SCAN with a U missed measured ones by 0.5 eV on average, and was about as often too wide as too narrow.", "r²SCAN+U can choose the wrong magnetic order, or give one to a crystal that really has none."], "values": {"electronic_permittivity": 2.97, "refractive_index": 1.72, "principal_refractive_indices": [1.725, 1.725, 1.725], "birefringence": 0.0, "reflectance_below_the_gap": 0.071, "electronic_polarisability_Å3_per_formula_unit": 27.0, "electronic_permittivity_tensor": [[2.97, 0, 0], [0, 2.97, 0], [0, 0, 2.97]], "born_charges_e": [{"site": "Be", "mean": 1.94, "tensor": [[1.99, 0, 0], [0, 1.92, -0.02], [0, 0.02, 1.92]]}, {"site": "Mn", "mean": 2.14, "tensor": [[2.14, 0.03, 0.11], [0.11, 2.14, 0.03], [0.03, 0.11, 2.14]]}, {"site": "Si", "mean": 3.14, "tensor": [[3.05, 0, 0], [0, 3.18, 0.25], [0, -0.25, 3.18]]}, {"site": "O", "mean": -1.86, "tensor": [[-2.07, 0.2, 0.07], [0.08, -1.8, -0.54], [0.08, -0.54, -1.7]]}, {"site": "S", "mean": -1.48}]}, "measured": ["Measured: refractive index 1.739 (helvite, at 589 nm).", "Measured: refractive index 1.739 (helvine, single crystal, at 589 nm, natural mineral)."], "structure": {"cell": {"a": 8.296}, "sites": [["Be", "6c", 0.25, 0.5, 0], ["Mn", "8e", 0.171, 0.171, 0.171], ["Si", "6d", 0.25, 0, 0.5], ["O", "24i", 0.0828, 0.3589, 0.6414], ["S", "2a", 0, 0, 0]], "relaxed_in": "r²SCAN+U (U = 1.7 eV on Mn)", "starting_structure": "a calculated one from the Materials Project"}, "ground_state": {"method": "r²SCAN+U", "program": "dft", "energy_above_hull_meV_per_atom": 0, "magnetic_order": "antiferromagnetic"}, "run_times": {"this_property": ["HSE06 single point (46 atoms, 4 k-points, spin-polarised): 27 s on 16 vCPUs (AMD EPYC).", "HSE06 DFPT permittivity and Born charges with their ground state (46 atoms, 4 k-points, further k-points of its own for the field's response, spin-polarised): 12 min on 32 vCPUs (AMD EPYC).", "Together these used 6.5 vCPU-hours."]}}